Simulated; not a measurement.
{"formula": "La2V2N5", "space_group": "P1", "property": "orbital make-up of the electronic states", "method": {"name": "r²SCAN, with Löwdin's projections of the states", "program": "our DFT code", "known_error": "In our tests on 61 crystals, our DFT code and VASP agreed within 0.05 eV on a centre and 1 point on a share nine times in ten, but another choice of orbitals often changes a share by 10 to 60% of itself, and typically moves a centre by 0.1 eV, or by 0.3 for an early metal's d and 0.7 for a metal's p."}, "notes": ["Our DFT code projects the states on free atoms' orbitals, made orthogonal by Löwdin's method, and our own script averages over energy, so counts and shares are approximate.", "A shell's centre is the mean energy of the middle 80% of its filled states, over all its element's atoms, and its marks are the means around their 10% and 90% points. Its count includes its share of the bonds, so a formally empty shell has one too.", "What a shell has below the lowest energy that is counted, as in the 2s bands of N, O and F, is left out, so its count can be short.", "Energies are from the valence-band top, and states are counted down to −12 eV. A shell may have gaps between its marks, so its centre is a mean and needn't be a level. Weight in a distant band can pull a mark far out, and the centre too.", "The shares of the highest filled and the lowest empty state are means over any states that are degenerate with them. Those within 0.3 eV can differ, since a flatter band nearby can outweigh that state.", "The rest of the states lies in shells that aren't named, such as most elements' outer s, or in no orbital, as between the atoms. Most metals' empty p shells aren't projected on, so their neighbours' counts and shares take in part of that weight.", "The d shell of La is wide enough to take in part of the neighbours' states, so its weight in the filled states can be too high.", "The f shell of La is empty in the free atom, so its count is mixed in from other states, and its weight in the filled states depends much on the projection.", "r²SCAN puts the empty f levels of La too low, so their share of the lowest empty states can be too high.", "The remaining notes are on the crystal's structure and ground state.", "r²SCAN can choose the wrong magnetic order, or give one to a crystal that really has none."], "caution": "The crystal's structure or ground state is in some doubt; see the notes after the results.", "values": {"filled_shells": {"La 5d": {"electrons_per_atom": 1.3, "centre_eV": -3.67, "lower_mark_eV": -5.1, "upper_mark_eV": -1.9}, "La 4f": {"electrons_per_atom": 0.2, "centre_eV": -2.58, "lower_mark_eV": -4.6, "upper_mark_eV": -0.9}, "V 3d": {"electrons_per_atom": 3.2, "centre_eV": -3.82, "lower_mark_eV": -5.1, "upper_mark_eV": -0.9}, "N 2p": {"electrons_per_atom": 4.0, "centre_eV": -3.52, "lower_mark_eV": -5.1, "upper_mark_eV": -1.7}}, "shares_within_0.3_eV_of_the_valence_band_top_percent": {"V 3d": 68, "N 2p": 20, "La 5d": 6, "La 4f": 3, "the rest": 3}, "shares_within_0.3_eV_of_the_conduction_band_bottom_percent": {"V 3d": 72, "N 2p": 13, "La 5d": 8, "La 4f": 4, "the rest": 3}, "shares_of_the_highest_filled_state_percent": {"V 3d": 66, "N 2p": 22, "La 4f": 5, "La 5d": 3, "the rest": 3}, "shares_of_the_lowest_empty_state_percent": {"V 3d": 74, "N 2p": 12, "La 5d": 8, "La 4f": 3, "the rest": 3}}, "structure": {"cell": {"a": 5.506, "b": 5.745, "c": 8.791, "alpha": 108.98, "beta": 108.02, "gamma": 90.02}, "sites": [["La", "1a", 0, 0, 0], ["La", "1a", 0.2299, 0.2492, 0.4429], ["La", "1a", 0.4988, 0.5353, 0], ["La", "1a", 0.7309, 0.7268, 0.4437], ["V", "1a", 0.1432, 0.6409, 0.2475], ["V", "1a", 0.3271, 0.9493, 0.713], ["V", "1a", 0.6419, 0.1395, 0.2443], ["V", "1a", 0.8258, 0.2979, 0.7108], ["N", "1a", 0.0092, 0.0342, 0.7201], ["N", "1a", 0.2495, 0.7204, 0.4956], ["N", "1a", 0.3283, 0.3775, 0.2047], ["N", "1a", 0.3564, 0.8886, 0.2324], ["N", "1a", 0.4766, 0.8878, 0.8967], ["N", "1a", 0.5085, 0.2217, 0.7204], ["N", "1a", 0.7471, 0.3067, 0.4933], ["N", "1a", 0.8292, 0.3627, 0.2051], ["N", "1a", 0.8575, 0.8769, 0.2327], ["N", "1a", 0.9768, 0.5462, 0.8903]], "relaxed_in": "r²SCAN", "starting_structure": "a calculated one from the Alexandria database"}, "ground_state": {"method": "r²SCAN", "program": "our DFT code", "energy_above_hull_meV_per_atom": 11, "magnetic_order": "antiferromagnetic", "kind_of_order_is_decided_in_this_method": false}, "notes_on_the_results": {"notes": ["The remaining notes are on the crystal's structure and ground state.", "The crystal's structure is within 0.1 Å of space group Cc.", "The crystal's relaxation began in space group Ima2 with 18 atoms in the primitive cell, and didn't keep that symmetry.", "The magnetic order is undecided, since the states that were compared may fill their orbitals differently.", "The pattern of the opposed spins is in doubt, since the order that was lowest in rougher runs seems to lack a change of structure by which the ground state gained.", "Against the structure on which the magnetic orders were first compared, the lowest one's relaxation strains the crystal by up to 2.0% and shifts atoms by up to 0.30 Å.", "An earlier run with moments ended about 10 meV per atom below the ground state that is given, in a state of the electrons that the final runs didn't find again. So the crystal's energy is probably too high by about that, and the differences between its magnetic orders are in doubt.", "Without a U, the gap in r²SCAN of a compound with moments on an open d shell can be several times too narrow."]}, "run_times": {"this_property": ["Our DFT code, r²SCAN single point with density of states (36 atoms, 72 k-points, 462-point k-mesh for the density of states, spin-polarised): 9.6 min on 16 vCPUs (AMD EPYC)."]}}